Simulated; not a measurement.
{"formula": "ScTi3Ga3", "space_group": "P6_3/m", "property": "optical response and colour of a metal", "method": {"name": "r²SCAN", "program": "dft", "known_error": "In our tests on 21 metals, its reflectance near 633 nm missed the measured one by 4 percentage points in the median, but by 19 to 28 in copper, TiN and AuAl₂, and in an earlier test by 38 in VN."}, "notes": ["The spectrum is that of independent particles, without local fields or spin–orbit coupling. The free electrons' damping isn't calculated, but taken as 0.1 eV. The transitions between bands are smeared by 0.1 eV, and their lifetimes, which would smooth peaks and dips, are left out.", "A reflectance is a flat surface's at normal incidence, and the colour is that of its mirror reflection in daylight. They and ε are means over polarisations. The film is free-standing and has that mean ε, and the sunlight is AM1.5G. The sphere is far smaller than the wavelength, and a value for a range is a mean over photon energy.", "The lowest plasmon is taken as the first energy at which ε₁ rises through zero with an ε₂ under 2, or under 5 if that zero is sharp. The strongest peak of energy loss can lie far higher. Over 8 eV ε₁ often grazes zero, so the plasmon can be many eV wide, and another zero could have counted. Its energy hasn't been tested against measurement."], "structure": {"cell": {"a": 7.875, "c": 4.385}, "sites": [["Sc", "2c", "1/3", "2/3", 0.25], ["Ti", "6h", -0.0007, 0.2232, 0.25], ["Ga", "6h", 0.4537, 0.3806, 0.25]], "relaxed_in": "r²SCAN", "starting_structure": "a calculated one from the Alexandria database"}, "values": {"unscreened_plasma_energy_of_free_electrons_eV": 1.91, "least_unscreened_plasma_energy_over_polarisations_eV": 1.36, "polarisation_of_plasmon_and_onset": "along c", "lowest_plasmon_eV": 15.13, "interband_onset_eV": null, "reflectance_percent": {"450 nm": 55, "550 nm": 52, "633 nm": 53, "650 nm": 53}, "permittivity_at_633_nm": {"ε1": 4.7, "ε2": 23}, "interband_ε2": {"0.5 eV": 56, "0.75 eV": 43, "1 eV": 36, "1.25 eV": 30, "1.5 eV": 28, "2 eV": 23, "3 eV": 15, "5 eV": 8.6}, "colour_CIELAB": {"L*": 78, "a*": 2, "b*": -1, "C*": 2}, "sunlight_absorbed_by_an_opaque_piece_percent": 44, "daylight_through_a_10_nm_film_percent": 20, "width_of_hyperbolic_range_eV": 0.0, "absorption_of_a_small_sphere_in_water_um2_per_um3": {"400 to 700 nm": 13, "700 to 1350 nm": 4.6}, "mean_interband_ε2_from_800_to_2500_nm": 37}, "ground_state": {"method": "r²SCAN", "program": "dft", "energy_above_hull_meV_per_atom": 112, "magnetic_order": "none"}, "notes_on_the_results": {"notes": ["The free electrons' plasma energy is 1.91 eV (1.4 across c and 2.7 along c). The plasmon is given for light polarised along c, where the crystal conducts best. That polarisation's ε₁ first rises through zero at 1.17 eV, but with an ε₂ of 25 that is too damped to count as a plasmon. The lowest zero that is sharp, or has little loss, is the plasmon at 15.13 eV.", "For light polarised along c, the ε₂ of the transitions between bands is already over 1 at 0.3 eV, the lowest energy that is looked at, so no onset is given. A clear window, in which it stays under 1 just above the plasmon, is looked for only where the plasmon lies under 5 eV.", "The absorption of a small sphere of it in water has no strong, clear peak between 0.5 and 5 eV, but rises to 54 μm² per μm³ by 5 eV. The sphere's plasmon needs ε₁ near −3.5 and a small ε₂.", "From 0.3 eV, the lowest energy that is looked at, to 1.17 eV, ε₁ is negative for one polarisation and positive for another, and that is the widest of several such stretches. But to count as hyperbolic it has to be larger in size than ε₂ in both, and no such range is 0.05 eV wide. Within that stretch it comes nearest at 0.34 eV, where ε is 48 + 80i across c and −79 + 133i along c."]}, "run_times": {"this_property": ["r²SCAN single point with independent-particle optics (14 atoms, 360 k-points, 198 bands, k·p interpolation between the k-points): 3.1 min on 4 vCPUs (Intel Xeon)."]}}